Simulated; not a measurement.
{"material": "amorphous SiO₂/largely crystalline HfO₂ with an oxide layer of 50% Dy and 50% V", "family": "dipole layers between amorphous silica and largely crystalline hafnia", "design": {"dopant": "Dy", "codopant": "V", "share": 50}, "added_cations_1e14_per_cm2": {"Dy": 3.63, "V": 3.63}, "method": "Learned potentials made this structure. NEP89 quenched the two films, and PET-MAD relaxed them, and then, with every mass set to 25 u, melted the middle of the stack at 5000 K, held it at 3200 K for 4.5 ps, cooled it to 1400 K in 9 ps and then to 100 K, and relaxed it. r²SCAN in our DFT code at 500 eV (PAW, Γ point, dipole correction) then relaxed it for up to 12 steps, towards 0.12 eV/Å. Atoms tagged 0 stayed where the potentials put them, and those tagged 2 moved as one body. The undoped stacks' and crystalline oxides' values were calculated beforehand in our DFT code, with the same PAW files. A threshold shift is the vacuum step of a blank, which is the same stack with a layer of HfO₂, less this stack's. The learned potential is poor for open 4f shells, so it melted Y in place of Dy, and only the DFT relaxation tells the two apart. There Dy is trivalent, with its 4f electrons held in the core, so their levels are left out of the gap.", "check_against_measurements": "This method missed its check: for six elements, differences between mean shifts were 0.32 V off, where 0.25 was allowed and predicting no change gives 0.44. That supports a large change's direction, and not its size. The other quantities are unchecked. Measured with Dy alone, in other stacks: about −0.25 V from a 1 nm cap, of which an unknown share reached the interface (Van Elshocht et al., Journal of Vacuum Science and Technology B 27, 209, 2009). No measured shift was compared for V.", "limits": "There is no silicon channel, gate metal or fixed charge, and the layer was put at the interface by hand. The potentials have no explicit long-range electrostatics. PET-MAD's energies favour large dipoles more than r²SCAN's do, so it probably exaggerates differences between layers. The slab's free faces can set its gap. The melt's height is fixed by an assumed volume for each oxide, which the added thickness mostly repeats.", "note": "This is one small glass. Its step scatters from glass to glass by 0.6 to 1.2 V, depending on the layer, so only the mean of many is a prediction. A state's shares are as our DFT code divides it among the atoms, and another division would give other shares.", "caution": "Some of these results are doubtful; see the notes after them.", "zero_of_the_shifts": "The blank only adds HfO₂ to HfO₂, which should shift nothing, yet its vacuum step lies 0.26 ± 0.05 V from that of the stack with no layer, for an unknown cause. So the zero of these shifts is unsure by about that much, and those from the blank were mostly more negative than the measured ones.", "threshold_shift_of_all_cells_V": {"mean": -0.297, "standard_error": 0.083, "cells": 126, "mean_from_the_stack_with_no_layer": -0.037}, "r2SCAN": {"vacuum_step_hafnia_less_silica_eV": -1.617, "slab_gap_eV": 2.485, "highest_filled_state_shares": {"O": 0.93, "Si": 0.0, "Hf": 0.06, "V": 0.0, "Dy": 0.01}, "lowest_empty_state_shares": {"O": 0.27, "Si": 0.01, "Hf": 0.02, "V": 0.7, "Dy": 0.01}, "threshold_shift_V": 0.387, "largest_force_left_eV_per_angstrom": 0.36, "dopants": {"Dy": {"effective_coordination_number": 5.4, "oxygen_bond_angstrom": 2.257, "share_of_its_oxygens_on_Si": 0.25, "share_of_its_oxygens_on_Hf": 0.45}, "V": {"effective_coordination_number": 3.8, "oxygen_bond_angstrom": 1.718, "share_of_its_oxygens_on_Si": 0.12, "share_of_its_oxygens_on_Hf": 0.5}}, "Si_O_Si_bridges": 45, "oxygens_on_one_Si": 6, "O_O_bonds": 0}, "structure_from_the_learned_potentials": {"cell_angstrom": [10.5, 10.5, 30.0], "elements": "O Si O O Si Si O O O O O Si O Si O Si O O Si O O O O Si Si O Si O Si O Si O O O Si Si O O Si O O O Si O Si O Si Si Si O O O Si Si O O O Si O O O O O O O Si O O O O O O O O O Hf Hf O O O O O O O O Hf O O O O O O O Hf O O O O O O Hf Hf O O O O Hf O Hf Hf O O O Hf Hf O O O O Hf O O O Hf O Hf O O O Hf Hf Hf O Hf O Hf O Hf Hf Hf Hf O O Hf V O O O O Dy Dy O O O O O V O Dy Dy O O O O O V V O", "tags": "100000110010011000101101101111001010101110010001001100001110001000001010212211122222122112221212211112211111122111121221112122222222221111221111111111111111111111111111", "positions_angstrom": [[8.29, 9.474, 9.775], [5.124, 1.172, 6.379], [5.323, 3.706, 8.717], [8.865, 1.651, 6.082], [7.66, 2.62, 6.601], [10.136, 1.412, 7.052], [5.223, 3.767, 12.543], [3.571, 1.026, 10.348], [8.237, 4.099, 6.348], [4.528, 6.225, 8.723], [8.458, 9.879, 16.395], [8.641, 9.618, 8.209], [7.549, 8.554, 5.357], [2.896, 2.527, 10.626], [2.814, 2.792, 12.27], [0.167, 6.698, 8.743], [8.772, 8.165, 7.507], [3.753, 8.69, 9.184], [2.963, 10.127, 9.588], [9.89, 0.076, 7.93], [9.699, 3.729, 10.414], [4.475, 0.425, 13.123], [0.75, 8.021, 7.947], [9.569, 7.422, 11.585], [0.443, 10.288, 11.333], [2.434, 0.303, 8.243], [7.197, 8.793, 10.784], [7.978, 7.673, 11.638], [3.749, 3.843, 13.17], [3.387, 3.99, 10.059], [5.025, 7.752, 8.767], [9.002, 6.321, 5.538], [6.225, 2.192, 10.517], [10.246, 2.674, 8.081], [6.521, 2.984, 11.937], [6.013, 2.256, 8.914], [6.708, 10.275, 14.428], [3.163, 4.462, 7.32], [10.385, 2.421, 9.755], [3.039, 5.283, 13.005], [6.525, 9.866, 11.761], [3.552, 1.296, 5.999], [1.809, 5.321, 7.017], [1.456, 2.447, 9.992], [9.44, 5.14, 6.567], [1.423, 5.681, 8.57], [2.34, 0.419, 6.633], [9.317, 4.308, 11.917], [8.935, 7.883, 5.898], [7.305, 10.165, 7.484], [1.67, 9.658, 10.441], [10.069, 3.403, 12.976], [4.047, 4.688, 8.712], [1.264, 8.144, 6.398], [5.156, 1.198, 8.017], [0.493, 4.634, 6.297], [6.139, 7.98, 9.888], [6.041, 0.306, 12.998], [7.688, 4.091, 11.929], [9.471, 5.82, 8.044], [0.996, 1.225, 6.227], [10.416, 8.448, 5.494], [6.826, 1.742, 12.918], [2.024, 6.709, 6.151], [6.22, 2.295, 5.889], [6.49, 9.203, 6.436], [7.465, 2.416, 8.205], [5.609, 8.139, 7.292], [10.246, 7.199, 10.154], [2.268, 9.375, 6.11], [10.047, 0.952, 10.514], [5.518, 10.246, 5.701], [4.435, 4.98, 24.593], [3.043, 4.892, 20.421], [6.919, 10.229, 22.825], [8.394, 3.23, 24.212], [9.52, 6.779, 20.518], [5.557, 8.389, 21.002], [4.027, 6.488, 15.245], [1.669, 3.226, 22.826], [4.437, 8.478, 24.589], [6.916, 3.23, 22.83], [9.642, 3.238, 22.625], [4.437, 1.479, 24.59], [2.057, 8.888, 17.15], [5.804, 4.98, 23.12], [4.394, 10.231, 22.632], [8.418, 5.269, 19.794], [7.714, 2.92, 19.615], [1.669, 6.726, 22.829], [1.995, 1.474, 24.64], [9.689, 1.481, 24.578], [8.368, 8.304, 20.404], [0.556, 4.977, 23.111], [2.781, 1.925, 20.451], [7.249, 8.48, 24.641], [1.994, 4.974, 24.641], [10.424, 1.526, 20.763], [0.207, 10.003, 18.909], [5.551, 1.522, 20.896], [6.482, 1.334, 18.977], [0.559, 8.475, 23.109], [4.391, 6.732, 22.634], [3.063, 6.85, 18.75], [5.013, 0.039, 18.478], [2.634, 2.115, 17.609], [6.827, 4.565, 18.598], [0.523, 3.468, 19.024], [9.395, 9.996, 20.485], [0.559, 1.476, 23.108], [7.25, 1.478, 24.64], [7.945, 0.24, 19.46], [8.77, 1.82, 15.252], [1.393, 1.468, 19.061], [4.266, 3.258, 20.592], [1.995, 8.477, 24.64], [2.88, 4.775, 17.368], [6.918, 6.729, 22.83], [1.672, 10.227, 22.823], [3.953, 3.239, 16.729], [8.349, 3.973, 17.23], [5.579, 4.921, 20.99], [9.688, 4.982, 24.586], [9.525, 3.426, 20.434], [9.689, 8.478, 24.581], [8.395, 6.728, 24.213], [4.389, 3.235, 22.635], [9.642, 6.73, 22.624], [7.247, 4.979, 24.643], [3.14, 3.225, 24.219], [8.395, 10.228, 24.21], [5.806, 1.479, 23.118], [9.645, 10.23, 22.624], [3.142, 10.225, 24.216], [2.645, 10.267, 18.989], [4.499, 6.779, 20.493], [3.012, 8.277, 20.73], [1.682, 8.436, 19.273], [3.141, 6.725, 24.219], [5.807, 8.48, 23.118], [1.659, 5.155, 19.063], [0.275, 5.021, 20.997], [0.385, 8.459, 20.98], [4.362, 6.351, 17.203], [7.572, 0.584, 15.695], [10.188, 1.597, 17.534], [1.178, 0.519, 12.569], [10.191, 8.928, 11.962], [9.701, 5.905, 12.212], [4.182, 10.16, 20.521], [0.191, 10.044, 16.595], [3.498, 3.269, 14.704], [0.248, 3.586, 15.796], [0.408, 6.763, 18.948], [5.699, 6.301, 18.802], [3.965, 8.079, 13.04], [3.135, 6.902, 13.846], [1.225, 0.541, 15.13], [2.744, 9.911, 13.865], [1.076, 2.348, 13.918], [3.83, 0.092, 15.91], [5.519, 4.675, 16.826], [6.617, 1.419, 16.848], [4.696, 8.373, 17.083], [1.778, 7.796, 14.286], [3.741, 9.744, 17.305], [9.495, 2.861, 16.55], [5.196, 3.125, 18.727]]}, "structure_after_r2SCAN": {"cell_angstrom": [10.5, 10.5, 30.0], "elements": "O Si O O Si Si O O O O O Si O Si O Si O O Si O O O O Si Si O Si O Si O Si O O O Si Si O O Si O O O Si O Si O Si Si Si O O O Si Si O O O Si O O O O O O O Si O O O O O O O O O Hf Hf O O O O O O O O Hf O O O O O O O Hf O O O O O O Hf Hf O O O O Hf O Hf Hf O O O Hf Hf O O O O Hf O O O Hf O Hf O O O Hf Hf Hf O Hf O Hf O Hf Hf Hf Hf O O Hf V O O O O Dy Dy O O O O O V O Dy Dy O O O O O V V O", "tags": "100000110010011000101101101111001010101110010001001100001110001000001010212211122222122112221212211112211111122111121221112122222222221111221111111111111111111111111111", "positions_angstrom": [[8.34, 9.435, 9.774], [5.124, 1.172, 6.379], [5.323, 3.706, 8.717], [8.865, 1.651, 6.082], [7.66, 2.62, 6.601], [10.136, 1.412, 7.052], [5.254, 3.644, 12.576], [3.604, 0.964, 10.36], [8.237, 4.099, 6.348], [4.528, 6.225, 8.723], [9.299, 9.134, 15.766], [8.641, 9.618, 8.209], [7.549, 8.554, 5.357], [2.918, 2.482, 10.585], [2.805, 2.692, 12.22], [0.167, 6.698, 8.743], [8.772, 8.165, 7.507], [3.753, 8.69, 9.184], [2.963, 10.108, 9.571], [9.89, 0.076, 7.93], [9.801, 3.68, 10.478], [4.77, 0.39, 13.305], [0.75, 8.021, 7.947], [9.586, 7.36, 11.604], [0.475, 10.212, 11.345], [2.434, 0.303, 8.243], [7.238, 8.74, 10.752], [7.996, 7.625, 11.631], [3.758, 3.659, 13.168], [3.392, 3.968, 10.058], [5.025, 7.752, 8.767], [9.002, 6.321, 5.538], [6.247, 2.185, 10.518], [10.246, 2.674, 8.081], [6.594, 2.93, 11.951], [6.013, 2.256, 8.914], [7.189, 10.035, 14.241], [3.163, 4.462, 7.32], [10.432, 2.383, 9.756], [3.03, 5.11, 13.155], [6.564, 9.858, 11.671], [3.552, 1.296, 5.999], [1.809, 5.321, 7.017], [1.516, 2.364, 9.879], [9.44, 5.14, 6.567], [1.423, 5.681, 8.57], [2.34, 0.419, 6.633], [9.4, 4.246, 11.985], [8.935, 7.883, 5.898], [7.305, 10.165, 7.484], [1.685, 9.601, 10.425], [10.186, 3.373, 13.049], [4.047, 4.688, 8.712], [1.264, 8.144, 6.398], [5.156, 1.198, 8.017], [0.493, 4.634, 6.297], [6.159, 7.949, 9.87], [6.315, 0.237, 13.016], [7.759, 4.043, 11.958], [9.471, 5.82, 8.044], [0.996, 1.225, 6.227], [10.416, 8.448, 5.494], [7.034, 1.693, 12.897], [2.024, 6.709, 6.151], [6.22, 2.295, 5.889], [6.49, 9.203, 6.436], [7.465, 2.416, 8.205], [5.609, 8.139, 7.292], [10.247, 7.158, 10.165], [2.268, 9.375, 6.11], [10.107, 0.919, 10.555], [5.518, 10.246, 5.701], [5.068, 4.203, 24.548], [3.694, 4.127, 20.381], [7.552, 9.452, 22.781], [9.027, 2.452, 24.167], [10.151, 6.034, 20.491], [6.197, 7.595, 20.946], [4.123, 6.194, 15.31], [2.302, 2.449, 22.782], [5.07, 7.701, 24.545], [7.55, 2.453, 22.785], [10.275, 2.461, 22.58], [5.07, 0.702, 24.545], [2.746, 8.1, 17.17], [6.438, 4.203, 23.075], [5.028, 9.454, 22.588], [9.035, 4.51, 19.847], [8.341, 2.17, 19.698], [2.303, 5.949, 22.784], [2.628, 0.697, 24.595], [10.322, 0.704, 24.534], [9.022, 7.548, 20.288], [1.189, 4.199, 23.067], [3.363, 1.188, 20.417], [7.882, 7.703, 24.596], [2.627, 4.197, 24.597], [11.054, 0.74, 20.73], [0.815, 9.26, 18.78], [6.164, 0.764, 20.862], [7.134, 0.643, 18.917], [1.192, 7.698, 23.064], [5.024, 5.954, 22.589], [3.64, 6.094, 18.78], [5.628, -0.562, 18.364], [3.192, 1.408, 17.595], [7.383, 3.881, 18.792], [1.12, 2.697, 19.008], [10.042, 9.247, 20.406], [1.193, 0.698, 23.064], [7.883, 0.701, 24.595], [8.474, -0.505, 19.602], [9.446, 1.315, 15.047], [1.995, 0.711, 18.996], [4.876, 2.458, 20.536], [2.628, 7.7, 24.595], [3.231, 4.158, 17.298], [7.552, 5.952, 22.785], [2.305, 9.45, 22.779], [4.23, 2.682, 16.517], [8.685, 3.243, 17.302], [6.262, 4.145, 20.897], [10.321, 4.204, 24.541], [10.151, 2.64, 20.44], [10.323, 7.7, 24.536], [9.028, 5.95, 24.168], [5.023, 2.457, 22.59], [10.275, 5.953, 22.58], [7.881, 4.202, 24.598], [3.773, 2.448, 24.174], [9.029, 9.45, 24.165], [6.44, 0.701, 23.074], [10.278, 9.453, 22.58], [3.775, 9.448, 24.171], [3.296, 9.524, 18.975], [5.084, 6.011, 20.453], [3.646, 7.545, 20.708], [2.309, 7.708, 19.248], [3.774, 5.948, 24.174], [6.441, 7.702, 23.073], [2.216, 4.403, 19.106], [0.925, 4.258, 20.958], [1.018, 7.713, 20.943], [4.829, 5.688, 17.165], [8.358, -0.047, 15.452], [10.584, 0.918, 17.524], [1.258, 0.365, 12.589], [10.221, 8.858, 11.986], [9.744, 5.862, 12.25], [4.906, 9.369, 20.449], [0.968, 9.175, 16.321], [3.527, 2.935, 14.624], [0.649, 3.075, 16.016], [1.014, 6.021, 18.92], [6.223, 5.566, 18.725], [4.069, 7.763, 13.091], [3.201, 6.699, 14.004], [1.733, 0.195, 15.146], [3.035, 9.748, 13.684], [1.087, 2.081, 13.977], [4.306, -0.719, 15.809], [5.767, 3.978, 16.633], [7.658, 0.536, 16.868], [5.38, 7.674, 17.12], [1.922, 7.771, 14.514], [4.376, 9.036, 17.261], [9.903, 2.191, 16.625], [5.849, 2.414, 18.703]]}, "notes_on_the_results": {"known_limit": "Where our DFT code holds a lanthanide's 4f shell in the core, it uses pslibrary's PAW files with an added f projector. That projector was set by agreement with VASP, so a repeat in VASP isn't wholly independent. "}, "run_times": ["melt and quench of 2 cells with the learned potential PET-MAD, 64 runs (168 atoms): 2,543 to 5,725 s each on 4 vCPUs (AMD EPYC, Intel Xeon).", "r²SCAN relaxation in our DFT code, 128 runs (168 atoms): 115 to 1,198 s each on 16 vCPUs (AMD EPYC, Intel Xeon).", "HSE06 single point in our DFT code, 4 runs (168 atoms): 693 to 1,513 s each on 16 vCPUs (AMD EPYC, Intel Xeon)."]}